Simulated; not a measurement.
{"formula": "Zr2Pd3Cu", "space_group": "P4mm", "property": "surface energy and work function", "of": {"face": "(1 0 0)", "termination": "half a plane of ZrPd2, with ZrPdCu at 1.72 Å beneath it as cut"}, "method": {"name": "r²SCAN on a slab", "program": "dft", "known_error": "In our r²SCAN tests, work functions were 0.2 eV too low on average and up to 0.7 (37 faces of 16 crystals), and five elements' mean surface energies within 21% of measurement; compounds' are untested."}, "notes": ["The surface stress is rough: in our test on one face of a metal, it went from 0.8 to 1.9 N/m with the mesh and the thickness.", "The cut leaves half of one plane on each side, and a face that ends in a whole plane can have very different values.", "The cut breaks 20.5 Zr–Pd (2.75 to 2.86 Å), 10.3 Pd–Pd (2.88 to 2.90 Å), 6.8 Pd–Cu (2.76 Å), 6.8 Zr–Cu (2.83 Å) and 6.8 Zr–Zr (3.43 Å) bonds per nm², for the two new faces together.", "The slab is bare and stoichiometric. A learned potential (PET-OMat) chose its cut and starting positions, from which r²SCAN relaxed it. A reconstruction may have been missed, and no other thickness was tried."], "structure": {"cell": {"a": 3.435, "c": 8.52}, "sites": [["Zr", "1a", 0, 0, 0], ["Zr", "1b", 0.5, 0.5, 0.4996], ["Pd", "1a", 0, 0, 0.3227], ["Pd", "1a", 0, 0, 0.6605], ["Pd", "1b", 0.5, 0.5, 0.8474], ["Cu", "1b", 0.5, 0.5, 0.17]], "relaxed_in": "r²SCAN", "starting_structure": "a calculated one from the Open Quantum Materials Database", "slab": {"atoms": 60, "thickness_A": 17.2, "surface_cell": {"a": 3.43, "b": 17.04, "gamma": 90.0}}}, "values": {"surface_energy_J_per_m2": 2.17, "work_function_eV": 4.17, "tensile_surface_stress_averaged_over_directions_N_per_m": 1.1, "outer_atoms_move_out_from_slab_middle_A": {"Zr": -0.14, "Pd": {"least": -0.33, "greatest": -0.15}}}, "ground_state": {"method": "r²SCAN", "program": "dft", "energy_above_hull_meV_per_atom": 0, "magnetic_order": "none"}, "notes_on_the_results": {"notes": ["Another cut of this face gives 2.15 J/m², as the mean of its two sides."]}, "run_times": {"this_property": ["The learned potential PET-OMat, first guess at the structure, which DFT may not use (6 atoms): 8 s on 4 vCPUs (Intel Xeon).", "The learned potential PET-OMat, screening and relaxations of candidate slabs, 3 runs (at most 112 atoms): from 21 s (1 face) to 2.3 min (14 faces) on 16 vCPUs, summing to 3.6 min.", "r²SCAN relaxation in a fixed cell (30 atoms, 40 k-points, cell with vacuum, 4 steps): 64 s on 16 vCPUs (AMD EPYC).", "r²SCAN single point (30 atoms, 84 k-points, cell with vacuum): 72 s on 16 vCPUs (AMD EPYC).", "r²SCAN single point, 2 runs (6 atoms): 83 s (2,268 k-points) and 87 s (2,048 k-points) on 4 vCPUs.", "r²SCAN relaxation in a fixed cell, 3 runs (cell with vacuum): from 14 s (12 atoms, 121 k-points, 4 steps) to 3.2 min (60 atoms, 33 k-points, 5 steps) on 16 vCPUs (Intel Xeon), summing to 5.9 min.", "r²SCAN single point, 2 runs: 91 s (12 atoms, 256 k-points, cell with vacuum) and 1.8 min (6 atoms, 2,128 k-points) on 4 vCPUs (Intel Xeon).", "r²SCAN single point, 3 runs: from 73 s (12 atoms, 1,216 k-points) to 5.9 min (60 atoms, 64 k-points, cell with vacuum) on 16 vCPUs (Intel Xeon), summing to 9.4 min.", "Together these used 6.1 vCPU-hours.", "These runs were for 4 cuts of its faces together."]}}